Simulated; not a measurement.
{"series": "Wet etching of GeH₃–GeH₃, with 3 further water molecules", "what_changes": "the etchant", "about": "These values are gathered from the members' own records, and the series may have further members that aren't given here. A pair of members is compared in the methods that have both. The methods disagree on it if two put it in opposite orders, each by more than any stated margin, and it's otherwise too close to tell if one is within that margin. Signs are counted likewise. A percentage is null where the mean size is within the margin. Agreement between methods doesn't show that they're right.", "quantities": [{"quantity": "the free-energy barrier at 25 °C, in kJ/mol, as the largest rise from the separate reactants, their complex or an intermediate", "methods_and_checks": ["Each cluster is a free molecule, whose name gives the bond that breaks after a dash, or as atoms 1 and 2 of its SMILES, and one step's rate isn't a film's etch rate. The functionals' values are def2-TZVPD single points by PySCF 2.15.1, in SMD water unless another continuum is named, on B3LYP-D4's structures, which a learned potential proposed, and with B3LYP-D4's vibrations. Any CCSD(T) is Psi4 1.11's DLPNO, with MP2's correction to the basis limit and ωB97M-V's solvation. The separate reactants are the cluster alone, and the etchant with its waters, each at 1 mol/L but for water, which is pure. Every method's barrier is along the path whose top is the lowest found by ωB97M-V, though it may start from a minimum beside that path, and every method's highest free energy is on that same path, which needn't be the lowest by the other methods. These calculations missed their check against measurements. ωB97M-V's barriers are 13 kJ/mol (17%) off on average for molecules in water, and order 49 of 53 clearly different pairs rightly, but its differences are about as far off as the measured ones are large. Against films' etch rates it's 27 kJ/mol (30%) off for Si, Ge and their compounds, and 44 (54%) too low for metals' oxides. It orders only 24 of 35 clear pairs of films rightly, and wrongly makes nitride faster than silica in dilute HF, and Ge slower than Si in H₂O₂.", {"for": ["OH⁻", "H₃O⁺ (hydrolysis)", "water, helped by H₃PO₄", "water, helped by NH₃", "OH⁻ with N(CH₃)₄⁺"], "about": "Water's own path also runs in such a bath, so a barrier above water's doesn't mean that this etchant slows the step."}, {"for": ["F⁻ with NH₄⁺", "HF₂⁻ with NH₄⁺", "OH⁻ with N(CH₃)₄⁺", "H₂O₂ with HF, as an oxidant", "H₂O₂ with F⁻, as an oxidant", "H₂O₂ with NH₃, as an oxidant", "H₂O₂ with HCl, as an oxidant", "peracetic acid with HF, as an oxidant", "H₂SO₅, as an oxidant"], "about": "The etchant's parts start together, and the cost of bringing them together from a dilute bath is left out."}, {"for": ["H₂O₂, as an oxidant", "HO₂⁻, as an oxidant", "peracetic acid, as an oxidant", "H₂O₂ with HF, as an oxidant", "H₂O₂ with F⁻, as an oxidant", "H₂O₂ with NH₃, as an oxidant", "H₂O₂ with HCl, as an oxidant", "peracetic acid with HF, as an oxidant", "H₂SO₅, as an oxidant"], "about": "In our oxidations by peroxides, ωB97M-V is on average 14 kJ/mol (about 12% of the barrier) above CCSD(T) at 100 highest saddles whose O–O is over 1.7 Å, by up to 49, but on average level with it at 292 shorter ones. So a barrier with a long O–O is probably too high, and its choice between two mechanisms with unlike O–O lengths is unreliable."}, {"for": ["H₂O₂, as an oxidant", "HO₂⁻, as an oxidant", "peracetic acid, as an oxidant", "H₂O₂ with HF, as an oxidant", "H₂O₂ with F⁻, as an oxidant", "H₂O₂ with NH₃, as an oxidant", "H₂O₂ with HCl, as an oxidant", "peracetic acid with HF, as an oxidant", "H₂SO₅, as an oxidant", "ClO⁻, as an oxidant"], "about": "The products' complex is the lowest oxidised form that was found, which may lie further steps beyond the last saddle."}, {"for": ["ClO⁻, as an oxidant"], "about": "The search sought only the transfer of the oxidant's O, and not of its Cl, which may be much faster."}], "members": [{"member": "water", "note": "Direct. Its record lists a doubt.", "ωB97M-V": 165.8, "PBE0-D3(BJ)": 169.1, "r²SCAN-D4": 165.3, "LC-ωPBE-D3(BJ)": 182.2, "ωB97M-V in C-PCM": 184.1}, {"member": "OH⁻", "note": "Direct.", "ωB97M-V": 104.8, "PBE0-D3(BJ)": 101.4, "r²SCAN-D4": 92.7, "LC-ωPBE-D3(BJ)": 114.1, "CCSD(T)": 105.2, "ωB97M-V in C-PCM": 92.6}, {"member": "H₃O⁺ (hydrolysis)", "note": "Direct.", "ωB97M-V": 192.7, "PBE0-D3(BJ)": 187.9, "r²SCAN-D4": 179.4, "LC-ωPBE-D3(BJ)": 201.4, "ωB97M-V in C-PCM": 200.8}, {"member": "HF", "note": "Direct. Its record lists a doubt.", "ωB97M-V": 156.2, "PBE0-D3(BJ)": 158.0, "r²SCAN-D4": 149.5, "LC-ωPBE-D3(BJ)": 167.4, "CCSD(T)": 171.9, "ωB97M-V in C-PCM": 165.8}, {"member": "F⁻", "note": "Direct.", "ωB97M-V": 151.6, "PBE0-D3(BJ)": 152.5, "r²SCAN-D4": 139.5, "LC-ωPBE-D3(BJ)": 165.5, "CCSD(T)": 167.1, "ωB97M-V in C-PCM": 142.1}, {"member": "HF₂⁻", "note": "Direct. Its record lists a doubt.", "ωB97M-V": 154.9, "PBE0-D3(BJ)": 157.5, "r²SCAN-D4": 154.8, "LC-ωPBE-D3(BJ)": 175.9, "ωB97M-V in C-PCM": 150.9}, {"member": "F⁻ with NH₄⁺", "note": "Direct. Its zero leaves out the coming together of F⁻ and NH₄⁺ from a dilute bath, whose free energy is −6 kJ/mol by ωB97M-V at 1 mol/L, from three waters round each.", "ωB97M-V": 162.0, "PBE0-D3(BJ)": 160.5, "r²SCAN-D4": 153.9, "LC-ωPBE-D3(BJ)": 174.9, "ωB97M-V in C-PCM": 149.6}, {"member": "HF₂⁻ with NH₄⁺", "note": "Direct. Its zero leaves out the coming together of HF₂⁻ and NH₄⁺ from a dilute bath, whose free energy is +11 kJ/mol by ωB97M-V at 1 mol/L, from three waters round each.", "ωB97M-V": 145.9, "PBE0-D3(BJ)": 152.9, "r²SCAN-D4": 143.7, "LC-ωPBE-D3(BJ)": 157.8, "ωB97M-V in C-PCM": 155.1}, {"member": "water, helped by H₃PO₄", "note": "Direct.", "ωB97M-V": 177.1, "PBE0-D3(BJ)": 171.3, "r²SCAN-D4": 169.2, "LC-ωPBE-D3(BJ)": 187.6, "ωB97M-V in C-PCM": 195.9}, {"member": "water, helped by NH₃", "note": "Direct.", "ωB97M-V": 139.0, "PBE0-D3(BJ)": 127.5, "r²SCAN-D4": 119.8, "LC-ωPBE-D3(BJ)": 140.5, "ωB97M-V in C-PCM": 138.9}, {"member": "OH⁻ with N(CH₃)₄⁺", "note": "Direct. Its zero leaves out the coming together of C₄H₁₂N⁺ and OH⁻ from a dilute bath, whose free energy is +6 kJ/mol by ωB97M-V at 1 mol/L, from three waters round each. Its record lists a doubt.", "ωB97M-V": 99.8, "PBE0-D3(BJ)": 96.1, "r²SCAN-D4": 89.5, "LC-ωPBE-D3(BJ)": 106.5, "ωB97M-V in C-PCM": 89.5}, {"member": "NH₂O⁻", "note": "Direct. Its record lists a doubt.", "ωB97M-V": 122.1, "PBE0-D3(BJ)": 125.5, "r²SCAN-D4": 113.7, "LC-ωPBE-D3(BJ)": 134.8, "ωB97M-V in C-PCM": 109.6}, {"member": "H₂O₂, as an oxidant", "note": "Oxidation in one step. Its record lists a doubt.", "ωB97M-V": 171.6, "PBE0-D3(BJ)": 162.3, "LC-ωPBE-D3(BJ)": 195.5, "ωB97M-V in C-PCM": 174.0}, {"member": "HO₂⁻, as an oxidant", "note": "Oxidation in one step.", "PBE0-D3(BJ)": 123.7, "r²SCAN-D4": 92.9, "LC-ωPBE-D3(BJ)": 165.9, "ωB97M-V in C-PCM": 126.9}, {"member": "peracetic acid, as an oxidant", "note": "Oxidation in one step. Its record lists a doubt.", "ωB97M-V": 153.6, "PBE0-D3(BJ)": 132.7, "r²SCAN-D4": 95.5, "LC-ωPBE-D3(BJ)": 180.1, "ωB97M-V in C-PCM": 164.0}, {"member": "H₂O₂ with HF, as an oxidant", "note": "Oxidation in one step. Its zero leaves out the coming together of HF and H₂O₂ from a dilute bath, whose free energy is +10 kJ/mol by ωB97M-V at 1 mol/L, from three waters round each. Its record lists a doubt.", "ωB97M-V": 170.3, "PBE0-D3(BJ)": 145.9, "r²SCAN-D4": 105.8, "LC-ωPBE-D3(BJ)": 196.6, "ωB97M-V in C-PCM": 172.3}, {"member": "H₂O₂ with F⁻, as an oxidant", "note": "Oxidation in one step. Its zero leaves out the coming together of F⁻ and H₂O₂ from a dilute bath, whose free energy is −6 kJ/mol by ωB97M-V at 1 mol/L, from three waters round each.", "ωB97M-V": 181.4, "PBE0-D3(BJ)": 167.4, "r²SCAN-D4": 137.6, "LC-ωPBE-D3(BJ)": 208.1, "ωB97M-V in C-PCM": 169.0}, {"member": "H₂O₂ with NH₃, as an oxidant", "note": "Oxidation in one step. Its zero leaves out the coming together of NH₃ and H₂O₂ from a dilute bath, whose free energy is +3 kJ/mol by ωB97M-V at 1 mol/L, from three waters round each.", "ωB97M-V": 147.1, "PBE0-D3(BJ)": 133.5, "r²SCAN-D4": 103.9, "LC-ωPBE-D3(BJ)": 171.8, "ωB97M-V in C-PCM": 147.0}, {"member": "H₂O₂ with HCl, as an oxidant", "note": "Oxidation in one step. Its zero leaves out the coming together of Cl⁻, H₃O⁺ and H₂O₂ from a dilute bath, whose free energy is +42 kJ/mol by ωB97M-V at 1 mol/L, from three waters round each.", "ωB97M-V": 152.8, "PBE0-D3(BJ)": 135.1, "r²SCAN-D4": 99.0, "LC-ωPBE-D3(BJ)": 180.0, "ωB97M-V in C-PCM": 151.8}, {"member": "peracetic acid with HF, as an oxidant", "note": "Oxidation in one step. Its zero leaves out the coming together of C₂H₄O₃ and HF from a dilute bath, whose free energy is +7 kJ/mol by ωB97M-V at 1 mol/L, from three waters round each. Its record lists a doubt.", "ωB97M-V": 160.0, "PBE0-D3(BJ)": 134.7, "r²SCAN-D4": 95.7, "LC-ωPBE-D3(BJ)": 183.1, "ωB97M-V in C-PCM": 171.4}, {"member": "H₂SO₅, as an oxidant", "note": "Oxidation in one step. Its zero leaves out the coming together of HSO₅⁻ and H₃O⁺ from a dilute bath, whose free energy is +20 kJ/mol by ωB97M-V at 1 mol/L, from three waters round each. Its record lists a doubt.", "ωB97M-V": 153.4, "PBE0-D3(BJ)": 123.3, "r²SCAN-D4": 89.5, "LC-ωPBE-D3(BJ)": 174.6, "ωB97M-V in C-PCM": 167.3}, {"member": "ClO⁻, as an oxidant", "note": "Oxidation in one step.", "ωB97M-V": 129.7, "PBE0-D3(BJ)": 115.8, "r²SCAN-D4": 86.8, "LC-ωPBE-D3(BJ)": 161.0, "ωB97M-V in C-PCM": 122.3}]}, {"quantity": "the path's highest free energy above the separate reactants at 25 °C, in kJ/mol", "methods_and_checks": ["Each cluster is a free molecule, whose name gives the bond that breaks after a dash, or as atoms 1 and 2 of its SMILES, and one step's rate isn't a film's etch rate. The functionals' values are def2-TZVPD single points by PySCF 2.15.1, in SMD water unless another continuum is named, on B3LYP-D4's structures, which a learned potential proposed, and with B3LYP-D4's vibrations. Any CCSD(T) is Psi4 1.11's DLPNO, with MP2's correction to the basis limit and ωB97M-V's solvation. The separate reactants are the cluster alone, and the etchant with its waters, each at 1 mol/L but for water, which is pure. Every method's barrier is along the path whose top is the lowest found by ωB97M-V, though it may start from a minimum beside that path, and every method's highest free energy is on that same path, which needn't be the lowest by the other methods. These calculations missed their check against measurements. ωB97M-V's barriers are 13 kJ/mol (17%) off on average for molecules in water, and order 49 of 53 clearly different pairs rightly, but its differences are about as far off as the measured ones are large. Against films' etch rates it's 27 kJ/mol (30%) off for Si, Ge and their compounds, and 44 (54%) too low for metals' oxides. It orders only 24 of 35 clear pairs of films rightly, and wrongly makes nitride faster than silica in dilute HF, and Ge slower than Si in H₂O₂.", {"for": ["OH⁻", "H₃O⁺ (hydrolysis)", "water, helped by H₃PO₄", "water, helped by NH₃", "OH⁻ with N(CH₃)₄⁺"], "about": "Water's own path also runs in such a bath, so a barrier above water's doesn't mean that this etchant slows the step."}, {"for": ["F⁻ with NH₄⁺", "HF₂⁻ with NH₄⁺", "OH⁻ with N(CH₃)₄⁺", "H₂O₂ with HF, as an oxidant", "H₂O₂ with F⁻, as an oxidant", "H₂O₂ with NH₃, as an oxidant", "H₂O₂ with HCl, as an oxidant", "peracetic acid with HF, as an oxidant", "H₂SO₅, as an oxidant"], "about": "The etchant's parts start together, and the cost of bringing them together from a dilute bath is left out."}, {"for": ["H₂O₂, as an oxidant", "HO₂⁻, as an oxidant", "peracetic acid, as an oxidant", "H₂O₂ with HF, as an oxidant", "H₂O₂ with F⁻, as an oxidant", "H₂O₂ with NH₃, as an oxidant", "H₂O₂ with HCl, as an oxidant", "peracetic acid with HF, as an oxidant", "H₂SO₅, as an oxidant"], "about": "In our oxidations by peroxides, ωB97M-V is on average 14 kJ/mol (about 12% of the barrier) above CCSD(T) at 100 highest saddles whose O–O is over 1.7 Å, by up to 49, but on average level with it at 292 shorter ones. So a barrier with a long O–O is probably too high, and its choice between two mechanisms with unlike O–O lengths is unreliable."}, {"for": ["H₂O₂, as an oxidant", "HO₂⁻, as an oxidant", "peracetic acid, as an oxidant", "H₂O₂ with HF, as an oxidant", "H₂O₂ with F⁻, as an oxidant", "H₂O₂ with NH₃, as an oxidant", "H₂O₂ with HCl, as an oxidant", "peracetic acid with HF, as an oxidant", "H₂SO₅, as an oxidant", "ClO⁻, as an oxidant"], "about": "The products' complex is the lowest oxidised form that was found, which may lie further steps beyond the last saddle."}, {"for": ["ClO⁻, as an oxidant"], "about": "The search sought only the transfer of the oxidant's O, and not of its Cl, which may be much faster."}], "members": [{"member": "water", "ωB97M-V": 165.8, "PBE0-D3(BJ)": 169.1, "r²SCAN-D4": 165.3, "LC-ωPBE-D3(BJ)": 182.2, "ωB97M-V in C-PCM": 184.1}, {"member": "OH⁻", "ωB97M-V": 104.8, "PBE0-D3(BJ)": 101.4, "r²SCAN-D4": 92.7, "LC-ωPBE-D3(BJ)": 114.1, "CCSD(T)": 105.2, "ωB97M-V in C-PCM": 92.6}, {"member": "H₃O⁺ (hydrolysis)", "ωB97M-V": 192.7, "PBE0-D3(BJ)": 187.9, "r²SCAN-D4": 179.4, "LC-ωPBE-D3(BJ)": 201.4, "ωB97M-V in C-PCM": 200.8}, {"member": "HF", "ωB97M-V": 156.2, "PBE0-D3(BJ)": 158.0, "r²SCAN-D4": 149.5, "LC-ωPBE-D3(BJ)": 167.4, "CCSD(T)": 171.9, "ωB97M-V in C-PCM": 165.8}, {"member": "F⁻", "ωB97M-V": 151.6, "PBE0-D3(BJ)": 152.5, "r²SCAN-D4": 139.5, "LC-ωPBE-D3(BJ)": 165.5, "CCSD(T)": 167.1, "ωB97M-V in C-PCM": 142.1}, {"member": "HF₂⁻", "ωB97M-V": 154.9, "PBE0-D3(BJ)": 157.5, "r²SCAN-D4": 154.8, "LC-ωPBE-D3(BJ)": 175.9, "ωB97M-V in C-PCM": 150.9}, {"member": "F⁻ with NH₄⁺", "ωB97M-V": 162.0, "PBE0-D3(BJ)": 160.5, "r²SCAN-D4": 153.9, "LC-ωPBE-D3(BJ)": 174.9, "ωB97M-V in C-PCM": 149.6}, {"member": "HF₂⁻ with NH₄⁺", "ωB97M-V": 145.9, "PBE0-D3(BJ)": 152.9, "r²SCAN-D4": 143.7, "LC-ωPBE-D3(BJ)": 157.8, "ωB97M-V in C-PCM": 155.1}, {"member": "water, helped by H₃PO₄", "ωB97M-V": 177.1, "PBE0-D3(BJ)": 171.3, "r²SCAN-D4": 169.2, "LC-ωPBE-D3(BJ)": 187.6, "ωB97M-V in C-PCM": 195.9}, {"member": "water, helped by NH₃", "ωB97M-V": 139.0, "PBE0-D3(BJ)": 127.5, "r²SCAN-D4": 119.8, "LC-ωPBE-D3(BJ)": 140.5, "ωB97M-V in C-PCM": 138.9}, {"member": "OH⁻ with N(CH₃)₄⁺", "ωB97M-V": 99.8, "PBE0-D3(BJ)": 96.1, "r²SCAN-D4": 89.5, "LC-ωPBE-D3(BJ)": 106.5, "ωB97M-V in C-PCM": 89.5}, {"member": "NH₂O⁻", "ωB97M-V": 122.1, "PBE0-D3(BJ)": 125.5, "r²SCAN-D4": 113.7, "LC-ωPBE-D3(BJ)": 134.8, "ωB97M-V in C-PCM": 109.6}, {"member": "H₂O₂, as an oxidant", "ωB97M-V": 171.6, "PBE0-D3(BJ)": 162.3, "LC-ωPBE-D3(BJ)": 195.5, "ωB97M-V in C-PCM": 174.0}, {"member": "HO₂⁻, as an oxidant", "PBE0-D3(BJ)": 123.7, "r²SCAN-D4": 92.9, "LC-ωPBE-D3(BJ)": 165.9, "ωB97M-V in C-PCM": 126.9}, {"member": "peracetic acid, as an oxidant", "ωB97M-V": 153.6, "PBE0-D3(BJ)": 132.7, "r²SCAN-D4": 95.5, "LC-ωPBE-D3(BJ)": 180.1, "ωB97M-V in C-PCM": 164.0}, {"member": "H₂O₂ with HF, as an oxidant", "ωB97M-V": 170.3, "PBE0-D3(BJ)": 145.9, "r²SCAN-D4": 105.8, "LC-ωPBE-D3(BJ)": 196.6, "ωB97M-V in C-PCM": 172.3}, {"member": "H₂O₂ with F⁻, as an oxidant", "ωB97M-V": 181.4, "PBE0-D3(BJ)": 167.4, "r²SCAN-D4": 137.6, "LC-ωPBE-D3(BJ)": 208.1, "ωB97M-V in C-PCM": 169.0}, {"member": "H₂O₂ with NH₃, as an oxidant", "ωB97M-V": 147.1, "PBE0-D3(BJ)": 133.5, "r²SCAN-D4": 103.9, "LC-ωPBE-D3(BJ)": 171.8, "ωB97M-V in C-PCM": 147.0}, {"member": "H₂O₂ with HCl, as an oxidant", "ωB97M-V": 152.8, "PBE0-D3(BJ)": 135.1, "r²SCAN-D4": 99.0, "LC-ωPBE-D3(BJ)": 180.0, "ωB97M-V in C-PCM": 151.8}, {"member": "peracetic acid with HF, as an oxidant", "ωB97M-V": 160.0, "PBE0-D3(BJ)": 134.7, "r²SCAN-D4": 95.7, "LC-ωPBE-D3(BJ)": 183.1, "ωB97M-V in C-PCM": 171.4}, {"member": "H₂SO₅, as an oxidant", "ωB97M-V": 153.4, "PBE0-D3(BJ)": 123.3, "r²SCAN-D4": 89.5, "LC-ωPBE-D3(BJ)": 174.6, "ωB97M-V in C-PCM": 167.3}, {"member": "ClO⁻, as an oxidant", "ωB97M-V": 129.7, "PBE0-D3(BJ)": 115.8, "r²SCAN-D4": 86.8, "LC-ωPBE-D3(BJ)": 161.0, "ωB97M-V in C-PCM": 122.3}]}, {"quantity": "the free energy of the whole reaction with the neutral reagent, between separate molecules with no explicit water at 25 °C, in kJ/mol", "methods_and_checks": ["Each cluster is a free molecule, whose name gives the bond that breaks after a dash, or as atoms 1 and 2 of its SMILES, and one step's rate isn't a film's etch rate. The functionals' values are def2-TZVPD single points by PySCF 2.15.1, in SMD water unless another continuum is named, on B3LYP-D4's structures, which a learned potential proposed, and with B3LYP-D4's vibrations. Any CCSD(T) is Psi4 1.11's DLPNO, with MP2's correction to the basis limit and ωB97M-V's solvation. The separate reactants are the cluster alone, and the etchant with its waters, each at 1 mol/L but for water, which is pure.", "Against eight measured equilibria, ωB97M-V's net reactions are 28 kJ/mol (109%) too favourable for the four in which HF replaces a borate's OH, and 6 (47%) off on average for the rest.", {"for": ["HF"], "about": "Against the NBS tables (Wagman et al., J. Phys. Chem. Ref. Data 11, Suppl. 2, 1982), ωB97M-V in SMD hydrates a lone HF 14 kJ/mol (43%) too weakly, and a water 4 kJ/mol (16%) too strongly, which by itself makes the side with HF too high."}], "members": [{"member": "water", "ωB97M-V": 3.9, "PBE0-D3(BJ)": 15.5, "r²SCAN-D4": 6.5, "LC-ωPBE-D3(BJ)": 7.5, "CCSD(T)": 9.5, "ωB97M-V in C-PCM": 4.6}, {"member": "HF", "ωB97M-V": -28.0, "PBE0-D3(BJ)": -13.9, "r²SCAN-D4": -25.4, "LC-ωPBE-D3(BJ)": -24.0, "CCSD(T)": -18.4, "ωB97M-V in C-PCM": -23.3}, {"member": "H₂O₂, as an oxidant", "ωB97M-V": -346.6, "PBE0-D3(BJ)": -330.4, "r²SCAN-D4": -339.3, "LC-ωPBE-D3(BJ)": -344.6, "CCSD(T)": -353.3, "ωB97M-V in C-PCM": -341.0}, {"member": "peracetic acid, as an oxidant", "ωB97M-V": -350.0, "PBE0-D3(BJ)": -331.4, "r²SCAN-D4": -333.1, "LC-ωPBE-D3(BJ)": -349.0, "CCSD(T)": -353.9, "ωB97M-V in C-PCM": -342.4}, {"member": "H₂SO₅, as an oxidant", "ωB97M-V": -368.8, "PBE0-D3(BJ)": -352.4, "r²SCAN-D4": -353.8, "LC-ωPBE-D3(BJ)": -370.3, "CCSD(T)": -373.1, "ωB97M-V in C-PCM": -362.3}], "agreement": {"margin": 4.0, "all methods": {"on_each_member's_sign": {"agree": 4, "disagree": 0, "too_close_to_tell": 1}, "on_each_pair's_order": {"agree": 9, "disagree": 1}}, "PBE0-D3(BJ) against ωB97M-V": {"on_each_member's_sign": {"agree": 4, "disagree": 0, "too_close_to_tell": 1}, "on_each_pair's_order": {"agree": 9, "disagree": 0, "too_close_to_tell": 1}, "mean_difference": 15.4, "mean_absolute_difference_as_percent_of_the_mean_size": 7.0, "mean_absolute_difference_in_changes_between_members_as_percent_of_their_mean_size": 1.5}, "r²SCAN-D4 against ωB97M-V": {"on_each_member's_sign": {"agree": 4, "disagree": 0, "too_close_to_tell": 1}, "on_each_pair's_order": {"agree": 9, "disagree": 0, "too_close_to_tell": 1}, "mean_difference": 8.88, "mean_absolute_difference_as_percent_of_the_mean_size": 4.0, "mean_absolute_difference_in_changes_between_members_as_percent_of_their_mean_size": 3.8}, "LC-ωPBE-D3(BJ) against ωB97M-V": {"on_each_member's_sign": {"agree": 4, "disagree": 0, "too_close_to_tell": 1}, "on_each_pair's_order": {"agree": 9, "disagree": 0, "too_close_to_tell": 1}, "mean_difference": 1.82, "mean_absolute_difference_as_percent_of_the_mean_size": 1.1, "mean_absolute_difference_in_changes_between_members_as_percent_of_their_mean_size": 1.3}, "CCSD(T) against ωB97M-V": {"on_each_member's_sign": {"agree": 4, "disagree": 0, "too_close_to_tell": 1}, "on_each_pair's_order": {"agree": 9, "disagree": 0, "too_close_to_tell": 1}, "mean_difference": 0.06, "mean_absolute_difference_as_percent_of_the_mean_size": 2.7, "mean_absolute_difference_in_changes_between_members_as_percent_of_their_mean_size": 4.0}, "ωB97M-V in C-PCM against ωB97M-V": {"on_each_member's_sign": {"agree": 4, "disagree": 0, "too_close_to_tell": 1}, "on_each_pair's_order": {"agree": 9, "disagree": 0, "too_close_to_tell": 1}, "mean_difference": 5.02, "mean_absolute_difference_as_percent_of_the_mean_size": 2.3, "mean_absolute_difference_in_changes_between_members_as_percent_of_their_mean_size": 1.5}}}]}